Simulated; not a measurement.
{"formula": "Bi2Te2S", "space_group": "P2_1/m", "property": "band gap", "method": {"name": "HSE06, without phonons or spin–orbit coupling, but for the values that name the coupling", "program": "dft", "known_error": "In our tests on 56 compounds of Tl, Pb or Bi, HSE06 without spin–orbit coupling missed the measured gap by 0.5 eV on average, and was usually too wide."}, "notes": ["HSE06's band edges were sought on its k-mesh, at points where the ground state's bands lie at or near their edges, and where its own levels pointed to a narrower gap. So a place that symmetry doesn't fix is usually taken from those bands, and is only rough.", "The change that spin–orbit coupling makes to the gap is from HSE06 made self-consistent with it.", "The gap with the coupling is the one to compare with measurement.", "In our tests on 16 gaps under 4 eV, HSE06 with the coupling was 0.2 eV narrower than measured on average, and it can be 1 eV narrower in an ionic crystal.", "Coordinates of k are in the reciprocal axes of the conventional cell.", "The remaining notes are on the crystal's structure and ground state.", "The ground state's two gaps alone don't show whether spin–orbit coupling has inverted the bands."], "caution": "Some of these results are doubtful; see the notes after them.", "values": {"band_gap_eV": 0.6, "gap_type": "indirect", "valence_top_at": "near k = (0, 0.1, 0)", "conduction_bottom_at": "near k = (0.5, 0.45, −0.48)", "least_direct_gap_eV": 0.94, "least_direct_gap_at": "near k = (0.5, 0.44, 0)", "band_gap_with_spin_orbit_eV": 0.17, "least_direct_gap_with_spin_orbit_eV": 0.37}, "measured": ["Measured on Bi2Te2S (R-3m): band gap 0.22 eV (polycrystal, from the Seebeck coefficient against temperature)."], "structure": {"cell": {"a": 6.237, "b": 4.355, "c": 12.187, "beta": 101.94}, "sites": [["Bi", "2e", 0.0998, 0.25, 0.1448], ["Bi", "2e", 0.2817, 0.25, 0.5925], ["Te", "2e", 0.6317, 0.25, 0.2312], ["Te", "2e", 0.8039, 0.25, 0.6124], ["S", "2e", 0.7722, 0.25, 0.9571]], "relaxed_in": "r²SCAN+rVV10", "starting_structure": "a calculated one from the Alexandria database"}, "ground_state": {"method": "r²SCAN+rVV10", "program": "dft", "energy_above_hull_meV_per_atom": 95, "band_gap_eV": 0.41, "band_gap_with_spin_orbit_eV": 0.09, "magnetic_order": "none"}, "notes_on_the_results": {"notes": ["In so narrow a gap the coupling may have inverted the bands, which this calculation doesn't check.", "The remaining notes are on the crystal's structure and ground state.", "Started from a learned potential's guess instead, DFT relaxes the crystal into another form, with space group P2_1/m and 34.35 Å³ per atom, which is 41 meV per atom lower.", "The crystal lies 95 meV per atom above another structure of this formula, a measured one (COD 9012420) in space group R-3m."]}, "run_times": {"this_property": ["HSE06 single point with band energies, 3 runs (10 atoms): from 29 s (12 k-points, bands at 11 k-points) to 31 s (50 k-points, bands at 12 k-points) on 16 vCPUs (AMD EPYC), summing to 90 s.", "HSE06+SOC single point with band energies, 5 runs (10 atoms, 30 k-points): from 2.3 min (bands at 5 k-points) to 3.2 min (bands at 14 k-points) on 32 vCPUs (AMD EPYC), summing to 15 min.", "Together these used 8.3 vCPU-hours."]}}